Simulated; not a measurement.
{"formula": "RbAgPuSeS2", "space_group": "P2_1/m", "property": "electric field gradients and quadrupole couplings", "method": {"name": "r²SCAN+rVV10", "program": "dft", "known_error": "In our tests on 74 crystals, none a known magnet or with a U, 83 quadrupole couplings lay typically 10% from the measured ones, but small ones can be far off, and in four salts with nearly degenerate d orbitals Fe's Mössbauer splittings were mostly 1.6 to 3 times too large."}, "notes": ["The gradients are for atoms at rest. Vzz is the tensor's principal value of largest size. A coupling is the size of eQVzz/h, for the isotope's tabulated quadrupole moment Q (Stone, IAEA, INDC(NDS)-0833, 2021). A site's number counts its element's sites in the structure's order.", "Spin–orbit coupling is left out, which can move the gradients at and beside Pu. In our tests it moved some heavy elements' by next to nothing, and Bi's in Bi₂Se₃ by over half.", "The gradients are those of the magnetic state, whose order, uneven filling of the orbitals or slight distortion can give a site a gradient or an asymmetry that the structure's symmetry forbids. Where it makes a site's atoms differ, the largest is given. An NQR line leaves out the hyperfine field of that order, which would split it.", "The remaining notes are on the crystal's structure and ground state.", "A partly filled 5f shell has several states in r²SCAN, and a calculation can end in one that is up to 0.1 eV per atom above the lowest, with another gap and another ranking of the magnetic orders.", "r²SCAN puts the filled 5f levels of plutonium too high and the empty ones too low, which can close a gap, and then makes its magnetic order unreliable.", "r²SCAN+rVV10 can give a metal moments that are too large, or that the real one lacks, and can choose the wrong order."], "caution": "Some of these results are doubtful; see the notes after them.", "values": {"sites": {"Rb": {"Vzz_1e21_V_per_m2": -1.52, "asymmetry": 0.93, "Vzz_axis": "at 46° to its shortest bond (to S)", "isotope": "87Rb", "quadrupole_coupling_size_MHz": 4.91, "highest_NQR_line_MHz": 2.79}, "Ag": {"Vzz_1e21_V_per_m2": -0.67, "asymmetry": 0.74}, "Pu": {"Vzz_1e21_V_per_m2": null}, "Se": {"Vzz_1e21_V_per_m2": -13.3, "asymmetry": 0.28}, "S1": {"Vzz_1e21_V_per_m2": 4.11, "asymmetry": 0.06, "isotope": "33S", "quadrupole_coupling_size_MHz": 6.9, "highest_NQR_line_MHz": 3.45}, "S2": {"Vzz_1e21_V_per_m2": -1.3, "asymmetry": 0.45, "isotope": "33S", "quadrupole_coupling_size_MHz": 2.18, "highest_NQR_line_MHz": 1.13}}}, "structure": {"cell": {"a": 8.591, "b": 4.132, "c": 9.699, "beta": 107.7}, "sites": [["Rb", "2e", 0.2126, 0.25, 0.2458], ["Ag", "2e", 0.0763, 0.25, 0.5972], ["Pu", "2e", 0.6773, 0.25, 0.1506], ["Se", "2e", 0.7478, 0.25, 0.4518], ["S", "2e", 0.1252, 0.25, 0.8678], ["S", "2e", 0.5371, 0.25, 0.859]], "relaxed_in": "r²SCAN+rVV10", "starting_structure": "a calculated one from the Open Quantum Materials Database"}, "ground_state": {"method": "r²SCAN+rVV10", "program": "dft", "energy_above_hull_meV_per_atom": 18, "magnetic_order": "ferromagnetic", "kind_of_order_is_decided_in_this_method": false}, "notes_on_the_results": {"notes": ["In 10²¹ V/m², Vzz comes out as −20.9 (asymmetry 0.89) at Pu. That isn't given as a value, since the f shell may be partly filled, and this calculation can't be relied on for which of its orbitals are filled.", "At Ag, Se, S1 and S2, a coarser mesh of k-points may change the gradient by up to a quarter, or by 0.04 × 10²¹ V/m² where it is small.", "Where the asymmetry is near 1, Vzz's sign and axis say little.", "The remaining notes are on the crystal's structure and ground state.", "The ground state's moments on plutonium are the spins alone, without the orbital moments that spin–orbit coupling brings. The real moments on plutonium, and their order, may be quite different, or they may vanish.", "The magnetic order is undecided, since the lowest states are too close to rank with confidence.", "Spin–orbit coupling takes the ground state's density of states at the Fermi level from 0.33 to 0.20 per eV per atom."]}, "run_times": {"this_property": ["r²SCAN+rVV10 single point with electric field gradients, 2 runs (12 atoms, spin-polarised): 2.0 min (270 k-points) and 4.6 min (600 k-points) on 16 vCPUs (Intel Xeon)."]}}